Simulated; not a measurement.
{"formula": "BiSc4Te2Se", "space_group": "P2/m", "property": "plasma frequency and Fermi velocity", "method": {"name": "r²SCAN", "program": "The DFT code and BoltzTraP2 26.3.1", "known_error": "In our tests on 28 metals, its plasma frequencies missed the measured ones by 13% in the median and were mostly too high, most of all in the magnets Fe and FeSn, at 1.7 and 2.6 times the measured."}, "notes": ["BoltzTraP2 interpolated the bands from 2124 irreducible k-points. The sums over the Fermi surface are at 300 K, without spin–orbit coupling. The plasma frequency is Drude's, unscreened. All electrons are taken to have one mean free path λ, which isn't calculated. Correlations that make electrons heavier are left out."], "structure": {"cell": {"a": 7.145, "b": 4.092, "c": 7.142, "beta": 109.24}, "sites": [["Bi", "1a", 0, 0, 0], ["Sc", "2m", 0.2219, 0, 0.7219], ["Sc", "2n", 0.2335, 0.5, 0.2654], ["Te", "1e", 0.5, 0.5, 0], ["Te", "1g", 0.5, 0, 0.5], ["Se", "1f", 0, 0.5, 0.5]], "relaxed_in": "r²SCAN", "starting_structure": "a calculated one from the Alexandria database"}, "values": {"plasma_frequency_eV": 3.04, "rms_fermi_velocity_1e5_m_per_s": 3.88, "resistivity_times_mean_free_path_1e-16_ohm_m2": 22.0, "lowest_plasma_frequency_eV": 2.58, "highest_plasma_frequency_eV": 3.39, "resistivity_times_mean_free_path_along_best_axis_1e-16_ohm_m2": 18.0, "resistivity_times_mean_free_path_along_worst_axis_1e-16_ohm_m2": 30.7}, "ground_state": {"method": "r²SCAN", "program": "dft", "energy_above_hull_meV_per_atom": 74, "magnetic_order": "none"}, "notes_on_the_results": {"notes": ["The plasma frequency is 3.39 eV along b, 3.09 at 20° from a and 2.58 at 20° from the normal to the ab plane, with a root mean square of 3.04. On their own k-mesh, these sums have 0.58 states per eV and atom at the Fermi level.", "The resistivity times λ is 18.0 × 10⁻¹⁶ Ω m² along b, 20.7 at 13° from [10−1] and 30.7 at 13° from [101], with a harmonic mean of 22.0."]}, "run_times": {"this_property": ["r²SCAN single point with band energies, 7 runs (8 atoms, 240 k-points): from 9 s (bands at 113 k-points) to 41 s (bands at 2,124 k-points) on 16 vCPUs, summing to 2.0 min.", "BoltzTraP2, band interpolation and Boltzmann transport, 4 runs (8 atoms, 6 bands): from 3 s (113 irreducible k-points) to 26 s (2,124 irreducible k-points) on 4 vCPUs (AMD EPYC), summing to 36 s.", "Together these used 35 vCPU-minutes."]}}